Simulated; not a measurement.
{"formula": "Y2O3", "space_group": "Pnma", "property": "point defect", "of": {"defect": "N on O's site", "site": ["O", "4c", 0.1287, 0.25, 0.7806]}, "method": {"name": "HSE06 supercell at one k-point, with the atoms held where r²SCAN left them after a search in PBEsol, and corrected for its size", "program": "VASP 6.6.1, with our DFT code for the band gap and the permittivities, and pydefect 0.10.1 for the correction", "known_error": "Only two deep acceptors' levels were checked, which were 0.06 and 0.13 eV deeper than measured."}, "notes": ["Each charge's spin was chosen at a k-point that splits degenerate levels, and in PBEsol unless another came close there, so a higher one may be the true one. Only the nearest neighbours are listed, so longer bonds may be left out.", "The remaining notes are on the crystal's structure and ground state.", "The gap in r²SCAN is typically 20 to 30% too narrow, by our tests."], "caution": "Some of these results are doubtful; see the notes after them.", "structure": {"cell": {"a": 5.975, "b": 3.315, "c": 12.926}, "sites": [["Y", "4c", 0.1822, 0.25, 0.198], ["Y", "4c", 0.2594, 0.25, 0.9492], ["O", "4c", 0.0255, 0.25, 0.3916], ["O", "4c", 0.1287, 0.25, 0.7806], ["O", "4c", 0.3614, 0.25, 0.5631]], "relaxed_in": "r²SCAN", "starting_structure": "a calculated one from the Materials Cloud three-dimensional crystals database, as copied in the data set Massive Atomic Diversity"}, "values": {"host_band_gap_eV": 4.28, "stable_charges": [3, 2, 1, -1], "further_charges_may_be_stable": true, "transition_levels": [{"charges": "+3/+2", "above_valence_band_eV": 0.7, "below_conduction_band_eV": 3.57}, {"charges": "+2/+1", "above_valence_band_eV": 1.21, "below_conduction_band_eV": 3.06}, {"charges": "+1/-1", "above_valence_band_eV": 2.03, "below_conduction_band_eV": 2.24}]}, "ground_state": {"method": "r²SCAN", "program": "our DFT code", "energy_above_hull_meV_per_atom": 101, "magnetic_order": "none"}, "notes_on_the_results": {"notes": ["Charges from +3 to −1 were calculated, in a supercell of 120 atoms whose images lie 11.6 Å apart. There, at one mean-value k-point, away from Γ, VASP relaxed 18 defect structures with PBEsol, and then, with r²SCAN, the best at each charge that the defect held. A relaxation stops, often at its first step in the second functional, once it is predicted to gain under 4 meV more in the first or 8 meV in the second, and that gain is counted. One that runs out of steps may have up to 50 meV left. The size correction (after Kumagai and Oba) uses a static permittivity of 20 to 31 by axis. Of three sites it is on the one that is lowest at a charge of −1, by 0.24 and 0.40 eV in PBEsol. Its other charges were started only there, and on another site its levels may differ.", "VASP then ran HSE06 on five of the defect's structures and on the perfect cell, with the atoms held. Those are the states that were stable in r²SCAN or might become so, and the hybrid hasn't tested any other charge. The valence-band top is the perfect cell's highest level, moved by r²SCAN's step from its k-point to the true top, and the gap of 4.3 eV is HSE06's by our DFT code.", "As the Fermi level rises through the gap, the defect's charge goes from +3 to +2, then +1, then −1. (+3/+2) lies 0.70 eV above the valence-band top and 3.57 eV below the conduction-band bottom. (+2/+1) lies 1.21 eV above the valence-band top and 3.06 eV below the conduction-band bottom. (+1/−1) lies 2.03 eV above the valence-band top and 2.24 eV below the conduction-band bottom. It takes more than one electron at once, but there the charge 0 lies 0.10 eV higher, so near that a negative U isn't shown.", "Counting from the valence-band top, the study from r²SCAN's energies, in the same gap, has (+3/+2) at 0.73 eV; (+2/+1) at 1.24 eV; (+1/0) at 1.88 eV; (0/−1) at 2.05 eV.", "At a charge of −1, it has 5 Y at 2.24 to 2.44 Å and 1 O at 2.63 Å, where O had 5 Y at 2.27 to 2.50 Å and 1 O at 2.57 Å. At a charge of +1, it has 1 O at 1.54 Å and 3 Y at 2.38 Å, where O had 5 Y at 2.27 to 2.50 Å and 1 O at 2.57 Å (of which 2 Y are now 2.55 Å away), and lies 0.4 Å off the site. At a charge of +2, with one unpaired electron and 61% of the atoms' spin on one N, it has 1 O at 1.41 Å and 2 Y at 2.48 Å, where O had 5 Y at 2.27 to 2.50 Å and 1 O at 2.57 Å (of which 3 Y are now 2.55 to 2.59 Å away), and lies 0.4 Å off the site, and one O atom has moved 0.8 Å towards the defect's site. At a charge of +3, with two unpaired electrons and 83% of the atoms' spin on one N and one O, it has 1 O at 1.30 Å and 2 Y at 2.60 Å, where O had 5 Y at 2.27 to 2.50 Å and 1 O at 2.57 Å (of which 3 Y are now 2.61 to 2.64 Å away), and lies 0.3 Å off the site, and one O atom has moved 1.0 Å towards the defect's site.", "At a charge of +3, HSE06 leaves a force of 1.6 eV/Å, net of any in the perfect cell, on an atom, so that state might gain up to some tenths of an eV by relaxing.", "HSE06 often makes so wide a gap too narrow, by a few tenths of an eV or, in the widest, by over 2 eV, so levels may lie further from one edge or both than is given, and one just inside the true gap may be missed.", "The remaining notes are on the crystal's structure and ground state.", "The crystal lies 101 meV per atom above another structure of this formula, a measured one (COD 1513300) in space group Ia-3."]}, "run_times": {"this_property": ["Our DFT code, r²SCAN single point (20 atoms, 36 k-points): 11 s on 4 vCPUs (AMD EPYC).", "Our DFT code, HSE06 single point with band energies (20 atoms, 24 k-points, bands at 2 k-points): 54 s on 16 vCPUs (AMD EPYC).", "Our DFT code, r²SCAN single point with band energies (20 atoms, 135 k-points, bands at 4 k-points): 18 s on 4 vCPUs (AMD EPYC).", "Our DFT code, r²SCAN DFPT Γ-point phonons, permittivity and Born charges with their ground state (20 atoms, 36 k-points, further k-points of its own for the field's response): 48 s on 16 vCPUs (AMD EPYC).", "pydefect, finite-size charge corrections, 23 runs: 2 to 3 s each on 4 vCPUs (AMD EPYC), summing to 58 s.", "Its runs, timed or not, include those on the perfect crystal, and the semilocal search for the defect's structures."]}}